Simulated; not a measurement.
{"formula": "SrAl2O(BO3)2", "space_group": "R-3c", "property": "lattice thermal conductivity", "of": {"temperature_K": 600}, "method": {"name": "the phonons' Boltzmann equation with three-phonon, four-phonon and isotope scattering, and wave-like tunnelling between branches, on forces from r²SCAN", "program": "The DFT code, phono3py 4.13 and FourPhonon 1.3, with our own scripts for the force constants", "known_error": "In our tests near 300 K, some in PBEsol, crystals that were too anharmonic for this method or had imaginary modes came out at 0.3 to 4 times the measured value."}, "notes": ["An element's sites are numbered in the order in which the structure lists them.", "Wavevectors q are in the reciprocal axes of the conventional cell.", "The remaining notes are on the crystal's structure and ground state.", "The gap in r²SCAN is typically 20 to 30% too narrow, by our tests."], "caution": "Some of these results are doubtful; see the notes after them.", "structure": {"cell": {"a": 4.915, "c": 47.997}, "sites": [["Sr", "6b", 0, 0, 0], ["Al", "12c", 0, 0, 0.215], ["B", "12c", 0, 0, 0.1327], ["O", "6a", 0, 0, 0.25], ["O", "36f", 0.0293, 0.4229, 0.0327]], "relaxed_in": "r²SCAN", "starting_structure": "a measured one from the Crystallography Open Database"}, "values": {"conductivity_W_per_m_K": null}, "ground_state": {"method": "r²SCAN", "program": "dft", "energy_above_hull_meV_per_atom": 22, "magnetic_order": "none"}, "notes_on_the_results": {"notes": ["The conductivity isn't settled, since the calculation gives its phonons a mean width of 10.2% of their frequencies, which is too wide for the method, whose limit is 8%. That width may be the method's error, since the crystal has stiff bonds, with phonons up to 1403 cm⁻¹, and where such bonds swing, as in a molecular ion, this method can overstate four-phonon scattering. Without four-phonon scattering, whose calculated rates are unsure once they are so high, the mean width would be 4.6%. The fitted force constants give no imaginary phonon.", "The solution itself came to 1.44 W/(m K), as a mean over directions. That and the figures below may be far off, and count as no values. In our tests, crystals that were too anharmonic mostly came out at 0.4 to 0.9 times their measured conductivities, but CuI at 4 times. The force constants were fitted to the forces in 58 randomly displaced supercells, with Born charges found by perturbation theory with r²SCAN.", "By direction, the solution came to 1.53 W/(m K) in the plane of a and b, and 1.26 along c.", "The heat capacity is 2.49 MJ/(m³ K). In displacements as large as classical thermal motion's, the cubic forces are 19% of the harmonic ones. The strongest bonds set that figure, which says little of a loosely held atom. Over all the modes, most of which carry little heat, the phonons' widths are on average 10.2% of their frequencies, and would be 4.6% without four-phonon scattering. Four-phonon collisions make 47% of the scattering of those that carry the heat.", "Half of the heat is carried by phonons below 122 cm⁻¹, and nine tenths below 473, in a spectrum that reaches 1403 and whose widest gap runs from 783 to 1036. Half is carried by free paths of over 0.80 nm, in modes that hold 7.4% of the heat capacity. Half is carried by phonons that are faster than 2.7 km/s, and half by those that live longer than 0.31 ps. These medians follow whichever modes still carry the heat, so more scattering can raise them.", "By frequency, in steps of 100 cm⁻¹ from zero, the shares of the heat are 43, 23, 14, 6, 6 and 3%, with 5% above 600. By branch, counted from the lowest at each wavevector, the first 6 carry 9, 6, 4, 4, 5 and 4%, and the other 66 together 68%.", "These are the 8 modes with the largest shares of the heat on this mesh of 243 wavevectors, each with its number of equivalent wavevectors, its frequency, speed and lifetime, and their joint share: branch 7 at q = (1/9, 0, 0), ×6, 73 cm⁻¹, 7.4 km/s, 0.78 ps, 4.0%; branch 1 at q = (1/9, 0, 0), ×6, 23 cm⁻¹, 2.8 km/s, 3.7 ps, 2.7%; branch 9 at q = (0, 1/9, 1), ×6, 83 cm⁻¹, 6.3 km/s, 0.76 ps, 2.4%; branch 5 at q = (0, 0, 1), a wave that triples the cell, ×2, 50 cm⁻¹, 7.1 km/s, 1.7 ps, 2.4%; branch 2 at q = (0, 1/9, 1), ×6, 39 cm⁻¹, 3.6 km/s, 1.2 ps, 1.2%; branch 6 at q = (1/9, 0, 0), ×6, 69 cm⁻¹, 5.4 km/s, 0.74 ps, 1.2%; branch 2 at q = (1/9, 0, 1), ×6, 45 cm⁻¹, 3.2 km/s, 1.6 ps, 0.9%; branch 3 at q = (1/9, 0, 1), ×6, 45 cm⁻¹, 3.4 km/s, 0.99 ps, 0.9%. The modes nearest Γ also stand for the longer waves that the mesh misses, so their shares, and those of the lowest frequencies, depend on the mesh. The four-phonon rates are sampled at random, so the lifetime and share of a mode that is scattered mostly that way can be far off.", "It would be 67% higher without four-phonon scattering, the same with one isotope of each element, and the same by relaxation times, which treat every collision as resisting the flow. Tunnelling between modes gives 56% of it, or 0.80 W/(m K), which is left out of the shares of the heat above. Our own correction for the longest sound waves, which phono3py's mesh samples poorly, gives 3% of the conductivity. In grains of 100 nm, whose walls scatter every phonon, it is 1.43 W/(m K), or 99% as much. Of the heat in those grains, tunnelling aside, half is carried below 124 cm⁻¹ and nine tenths below 473, and the lowest three branches carry 19%. With the bulk crystal's tunnelling, the conductivity within such a grain is 1.51 W/(m K) along a, 1.51 along b and 1.25 along c. Tunnelling isn't calculated again for the mean values without four-phonon scattering, with one isotope of each element and in grains, but is held at 0.80 W/(m K).", "By the fitted force constants, the lowest optical mode at Γ is 21 cm⁻¹, moving the atoms mostly perpendicular to c, with 46% of its kinetic energy on O (46% on O2), 32% on Sr and 14% on Al; and the lowest mode of the waves that double the cell, at q = (0, 0, 3/2), is 18 cm⁻¹, moving the atoms mostly perpendicular to c, with 43% of its kinetic energy on O (42% on O2), 32% on Sr and 16% on Al. Under 40 cm⁻¹ the fit can be off by tens of cm⁻¹, and can hide a weak instability.", "At 600 K its phonons are strongly damped. Heat then also shifts their frequencies, which is left out, and can change the value by a third or more. The widths and the four-phonon share may be too high, and the conductivity too low, since the crystal has stiff bonds, with phonons up to 1403 cm⁻¹, and where such bonds swing, as in a molecular ion, this method can overstate four-phonon scattering.", "In its harmonic spectrum, by frozen waves, a mode at Γ or on the zone's boundary is too soft, beside the calculation's noise, to be sure of its frequency or that it's real."]}, "run_times": {"this_property": ["Drawing of randomly displaced supercells: 2 s on 4 vCPUs (Intel Xeon).", "r²SCAN single point, 56 runs: from 8 s (72 atoms, 4 k-points) to 23 s (96 atoms, 6 k-points) on 16 vCPUs (AMD EPYC), summing to 12 min.", "r²SCAN single point, 6 runs (72 atoms, 3 k-points): 16 to 18 s each on 4 vCPUs (AMD EPYC), summing to 1.7 min.", "r²SCAN DFPT permittivity and Born charges with their ground state (24 atoms, 49 k-points, further k-points of its own for the field's response): 19 s on 16 vCPUs (AMD EPYC).", "phono3py and FourPhonon, phonon Boltzmann transport with three-phonon scattering and randomly sampled four-phonon processes, after a fit of force constants to given forces (24 atoms, 243 three-phonon q-points): 4.3 min on 16 vCPUs (Intel Xeon).", "Together these used 4.4 vCPU-hours."]}}